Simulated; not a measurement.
{"formula": "LaY2Bi2", "space_group": "P4/mbm", "property": "relaxed structure and formation energy", "method": {"name": "r²SCAN+rVV10", "program": "dft", "known_error": "On compounds with a large volume per atom in our tests, it missed measured formation enthalpies by 0.06 eV per atom and volumes by 1.7% on average. Its competing phases and elements may have used any of our builds. Put on one zero, their energies agreed within 0.13 meV per atom in nine of ten, but about one magnetic run in fifty ended in another state."}, "notes": ["A learned potential took the relaxation's first steps, and DFT finished it. No distortion of lower symmetry was looked for, except any that an order of spins or orbitals brings, so the crystal may be unstable against one.", "The hull is built from a list of measured and predicted phases of these elements, in the same method. Most of those were relaxed by a learned potential and then loosely by DFT, which in a few left the potential's cell as it was.", "In our tests the cohesive energies of 22 transition metals missed by 0.4 eV per atom on average, and a compound carries its elements' errors in proportion.", "Without spin–orbit coupling, which lowers free atoms of Tl, Pb, Bi and Po, the cohesive energy is too high.", "The states at the Fermi level are averaged over about 0.1 eV.", "The formation energy is relative to double hcp La, hcp Y (ferromagnetic in r²SCAN+rVV10, unlike the real metal; the moments lower that metal by about 40 meV per Y atom) and rhombohedral Bi.", "Our list of phases has no other structure of this formula, so none was compared.", "r²SCAN+rVV10 can give a metal moments that are too large, or that the real one lacks, and can choose the wrong order."], "caution": "Some of these results are doubtful; see the notes after them.", "structure": {"cell": {"a": 8.634, "c": 4.144}, "sites": [["La", "2a", 0, 0, 0], ["Y", "4h", 0.1501, 0.6501, 0.5], ["Bi", "4g", 0.3518, 0.8518, 0]], "relaxed_in": "r²SCAN+rVV10", "before_relaxation": {"source": "a calculated one from the Alexandria database", "space_group": "P4/mbm", "cell": {"a": 8.65, "c": 4.193}, "sites": [["La", "2a", 0, 0, 0], ["Y", "4h", 0.1547, 0.6547, 0.5], ["Bi", "4g", 0.3557, 0.8557, 0]]}}, "values": {"formation_energy_eV_per_atom": -0.918, "energy_above_hull_meV_per_atom": 79, "cohesive_energy_eV_per_atom": 4.52, "band_gap_eV": 0.0, "states_at_fermi_level_per_eV_per_atom": 0.38, "unenhanced_sommerfeld_coefficient_mJ_per_K2_per_mol_of_atoms": 0.89, "density_g_per_cm3": 7.9, "volume_Å3_per_atom": 30.89, "magnetic_order": "antiferromagnetic", "kind_of_order_is_decided_in_this_method": false, "net_moment_μB_per_formula_unit": 0.0, "formation_energy_with_spin_orbit_eV_per_atom": -0.895, "band_gap_with_spin_orbit_eV": 0.0, "states_at_fermi_level_with_spin_orbit_per_eV_per_atom": 0.38, "dimensions_of_bonding": 3, "is_polar": false, "nearest_neighbours_Å": {"Y–Bi": 3.22, "La–Bi": 3.3}, "neighbours": {"La": "4 Bi at 3.30 Å, 8 Y at 3.89 Å and 2 La at 4.14 Å", "Y": "6 Bi (2 at 3.22 and 4 at 3.31 Å), 1 Y at 3.67 Å and 4 La at 3.89 Å", "Bi": "6 Y (2 at 3.22 and 4 at 3.31 Å), 2 La at 3.30 Å and 1 Bi at 3.62 Å"}, "lowest_mixture_of_other_formulas": [{"formula": "Y5Bi3", "space_group": "Pnma", "share_of_atoms": 0.533, "formation_energy_eV_per_atom": -0.889, "structure_is_from": "the Materials Project"}, {"formula": "LaBi", "space_group": "Fm-3m", "share_of_atoms": 0.4, "formation_energy_eV_per_atom": -1.305, "structure_is_from": "the Materials Project"}, {"formula": "Y", "share_of_atoms": 0.067}], "energy_above_that_mixture_meV_per_atom": 79}, "notes_on_the_results": {"notes": ["The values with spin–orbit coupling rest on a further run, with no atom moved and the spins started along c. All the others leave it out. In our tests on four compounds of Pb, formation energies lay 0.12 eV per atom below measured enthalpies on average without the coupling, and 0.03 below with it. The coupling's change in the states at the Fermi level is only rough, above all near a band's edge, since its tetrahedra aren't corrected for the bands' curvature.", "The magnetic order is undecided, since the lowest states are too close to rank with confidence."]}, "run_times": {"relaxation_and_ground_state": ["The learned potential PET-MAD, first guess at the structure, which DFT may not use (10 atoms): 13 s on 4 vCPUs (AMD EPYC).", "r²SCAN+rVV10 single point, 4 runs (10 atoms): from 13 s (160 k-points, light settings) to 39 s (160 k-points, spin-polarised, light settings) on 4 vCPUs (Intel Xeon), summing to 1.8 min.", "r²SCAN+rVV10 single point, 21 runs (spin-polarised): from 13 s (10 atoms, 256 k-points) to 1.7 min (20 atoms, 96 k-points, light settings) on 16 vCPUs, summing to 12 min.", "r²SCAN+rVV10 relaxation, 3 runs (spin-polarised): from 21 s (20 atoms, 54 k-points, 5 steps) to 29 s (10 atoms, 108 k-points, 5 steps) on 16 vCPUs, summing to 76 s.", "r²SCAN+rVV10 single point with band energies (20 atoms, 128 k-points, bands at 58 k-points, spin-polarised): 72 s on 16 vCPUs (Intel Xeon).", "r²SCAN+rVV10 single point with density of states (20 atoms, 36 k-points, 288-point k-mesh for the density of states, spin-polarised): 27 s on 16 vCPUs (AMD EPYC).", "r²SCAN+rVV10+SOC single point with density of states (20 atoms, 36 k-points, 288-point k-mesh for the density of states): 4.9 min on 16 vCPUs (Intel Xeon).", "Together these used 5.5 vCPU-hours."]}}